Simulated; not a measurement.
{"formula": "Sr6YAl(BO3)6", "space_group": "R-3", "property": "point defect", "of": {"defect": "O vacancy", "site": ["O", "18f", 0.0088, 0.2633, 0.195]}, "method": {"name": "r²SCAN supercell at one k-point, searched from several starting structures in PBEsol, corrected for its size, and set against HSE06's band edges", "program": "VASP 6.6.1, with our DFT code for the band edges and the permittivity, and pydefect 0.10.1 for the correction", "known_error": "Seven anion vacancies' levels were 0.6 eV from measured ones on average; formation energies were 0.5 eV off for Schottky and Frenkel pairs, nearly all in halides, and a like calculation of neutral oxygen vacancies was 0.8 eV off."}, "notes": ["The remaining notes are on the crystal's structure and ground state.", "The gap in r²SCAN is typically 20 to 30% too narrow, by our tests."], "values": {"host_band_gap_eV": 6.82, "stable_charges": [2, 0, -1, -2], "transition_levels": [{"charges": "+2/0", "above_valence_band_eV": 3.77, "below_conduction_band_eV": 3.05}, {"charges": "0/-1", "above_valence_band_eV": 5.97, "below_conduction_band_eV": 0.85}, {"charges": "-1/-2", "above_valence_band_eV": 6.35, "below_conduction_band_eV": 0.47}], "formation_energy_with_fermi_level_at_valence_band_top_eV": {"+2": -5.51, "+1": -1.58, "0": 2.02, "-1": 8.0, "-2": 14.35}, "formation_energy_with_fermi_level_in_mid_gap_eV": 1.31, "growth_for_these_energies": {"favours_the_defect": "most", "chemical_potentials_from_elements_at_0_K_eV": {"O": -4.62}, "in_equilibrium_with": ["solid Sr₃(BO₃)₂ from the Materials Project", "solid SrB₆ from the Materials Project", "solid YAlO₃ from the Materials Project"]}, "opposite_growth": {"chemical_potentials_from_elements_at_0_K_eV": {"O": -1.1}, "in_equilibrium_with": ["O₂ gas at 1000 K and 1 bar"], "adds_to_formation_energy_eV": 3.52}, "unpaired_electrons": {"+2": 0, "0": 0, "-1": 1, "-2": 0}, "capture_of_a_carrier": {"charge_before": 0, "captures": "hole", "zero_phonon_line_eV": 3.6, "relaxation_energy_eV": 1.37, "mean_phonon_energy_meV": 91, "huang_rhys_factor": 15.1, "classical_barrier_to_nonradiative_capture_eV": 0.91, "emission_peak_if_radiative_eV": 2.23, "emission_width_at_300_K_eV": 0.85}}, "structure": {"cell": {"a": 12.164, "c": 9.089}, "sites": [["Sr", "18f", 0.042, 0.4725, 0.3045], ["Y", "3a", 0, 0, 0], ["Al", "3b", 0, 0, 0.5], ["B", "18f", 0.0573, 0.1901, 0.244], ["O", "18f", 0.0088, 0.2633, 0.195], ["O", "18f", 0.0312, 0.8701, 0.151], ["O", "18f", 0.0413, 0.1494, 0.3884]], "relaxed_in": "r²SCAN", "starting_structure": "a calculated one from the Materials Cloud three-dimensional crystals database, as copied in the data set Massive Atomic Diversity"}, "ground_state": {"method": "r²SCAN", "program": "our DFT code", "energy_above_hull_meV_per_atom": 0, "magnetic_order": "none"}, "notes_on_the_results": {"notes": ["Charges from +2 to −2 were calculated, in a supercell of 128 atoms whose images lie 12.2 Å apart. There, at one mean-value k-point, away from Γ, VASP relaxed eleven defect structures with PBEsol, and then, with r²SCAN, the best at each charge that the defect held. A relaxation stops, often at its first step in the second functional, once it is predicted to gain under 4 meV more in the first or 8 meV in the second, and that gain is counted. One that runs out of steps may have up to 50 meV left. The size correction (after Kumagai and Oba) uses a static permittivity of 10.1 to 10.4 by axis. Of three sites it is on the one that is lowest at a charge of +2, by 0.21 and 1.24 eV in PBEsol. Its other charges were started only there, and on another site its levels may differ.", "Aligned by the mean electrostatic potential, HSE06's valence-band top lies 0.85 eV below r²SCAN's, and its conduction-band bottom 0.22 eV above r²SCAN's, whose gap is 5.75 eV with the supercell's settings. Unless it is said below, a deep level stays put while those edges move, so its depth changes by that edge's shift.", "The level (+2/0) takes more than one electron at once (negative U), and there the charge +1 lies 0.17 eV higher.", "At a charge of +2, its nearest B (at first 1.37 Å away) moves about 0.6 Å outwards. At a charge of 0, its nearest B (at first 1.37 Å away) moves about 0.1 Å inwards. At a charge of −1, with one unpaired electron and 49% of the atoms' spin on one B and one Y, its nearest B (at first 1.37 Å away) moves about 0.1 Å inwards. At a charge of −2, its nearest B (at first 1.37 Å away) moves about 0.05 Å inwards.", "At a charge of 0 the defect can capture a hole from the valence-band top, which frees 3.60 eV. The atoms then move, by 2.8 amu^½ Å in mass-weighted distance, and give 1.37 eV to phonons, so the emission peaks at 2.23 eV. Of that relaxation, 0.40 eV is the correction for the cell's size, mostly for the ions' polarisation beyond it. The motion and its forces are only those within the cell. By the forces that set off that motion, the phonons' mean energy is 91 meV, and so the Huang–Rhys factor is 15. That makes the band 0.83 eV wide at half its height in the cold, and 0.85 eV at 300 K. The two states' parabolas cross 0.91 eV up, which is the classical barrier to capture without light. Any error in HSE06's gap passes into these energies. This capture is at the level (+1/0), 3.60 eV above the valence-band top and 3.22 eV below the conduction-band bottom. That isn't among the levels above, since the state at a charge of +1 misses being stable by 0.17 eV where it comes nearest. In that state, with one unpaired electron and 49% of the atoms' spin on one B, its nearest B (at first 1.37 Å away) moves about 0.05 Å outwards. Stiff modes rule the phonons' mean energy, so the Huang–Rhys factor is a lower bound. The hole is taken from its band's edge, though by this method it first traps itself in this crystal, by 0.98 eV, which would lower the zero-phonon line by as much. In our tests in GaN, this method's emission peaks were 0.15 to 0.9 eV too low.", "O₂ is taken as no richer than at 1000 K and 1 bar, and all else is at 0 K. With the Fermi level less than 2.75 eV above the valence-band top its energy is below zero, so it would form until it had pushed the Fermi level back.", "By this method, the last electron at a charge of −1 and −2 is bound hardly more deeply, if at all, than one that traps itself in the perfect crystal, which gains 1.00 eV with its self-interaction avoided. So it may belong or pass to the host, and those charges may not be stable. HSE06 often makes so wide a gap too narrow, by a few tenths of an eV or, in the widest, by over 2 eV, so levels may lie further from one edge or both than is given, and one just inside the true gap may be missed. The edges' error also passes into the formation energies of charged states, and of those with a shallow or localised carrier."]}, "run_times": {"this_property": ["Our DFT code, r²SCAN single point (32 atoms, 3×3×3 k-mesh): 13 s on 4 vCPUs (AMD EPYC).", "Our DFT code, HSE06 single point with band energies (32 atoms, 3×3×3 k-mesh, bands at 1 k-point): 1.7 min on 16 vCPUs (Intel Xeon).", "Our DFT code, r²SCAN single point with band energies (32 atoms, 4×4×4 k-mesh, bands at 4 k-points): 12 s on 16 vCPUs (Intel Xeon).", "Our DFT code, r²SCAN DFPT Γ-point phonons, permittivity and Born charges with their ground state (32 atoms, 3×3×3 k-mesh, further k-points of its own for the field's response): 59 s on 16 vCPUs (AMD EPYC).", "pydefect, finite-size charge corrections, 16 runs: 2 to 4 s each on 4 vCPUs, summing to 43 s.", "Its runs, timed or not, include those on the perfect crystal, and any on an element, but not those behind its hull of competing phases."]}}